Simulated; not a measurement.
{"material": "P6/mmm VB₂(10-12) on Fd-3m LiGa(110)", "family": "joints between two conductors", "design": {"substrate": "LiGa", "film": "VB2", "fit": 1}, "method": "One abrupt interface between two stoichiometric slabs in vacuum, at 0 K, with the film strained to the substrate. Indices are on the axes of each space group's standard setting. Each crystal was relaxed beforehand in r²SCAN+rVV10 in VASP. The learned potential PET-MAD ranked its faces and endings, and with D3 chose the arrangement, and but for magnetic metals and some other magnets set the film's thinning and inner displacements and each slab's far face, which DFT holds as they are. r²SCAN+rVV10 in our DFT code (PAW, 480 eV, dipole correction) relaxed up to 6 Å on each side of the interface, and the same atoms of each slab alone, for up to three pairs of endings. The values are those of the pair with the highest work of separation less the cost of its two cuts, which is the potential's less what the bare slabs gain in DFT.", "check_against_measurements": {"summary": "The works were compared with published values for 30 pairs. The 6 pairs of solid elements, whose values rest on estimated surface energies, were 0.27 J/m² off (root mean square), but the 24 of a metal on a carbide, nitride or boride, mostly measured as liquid drops and then raised by 28% (the median by which the solid metals' calculated surface energies exceed their liquids' measured surface tensions), were 1.3 J/m² too high on average, and their differences hardly beat predicting none (1.15 against 1.26 J/m²). The work functions of 41 faces, nearly all of elements, were 0.31 eV off, and 0.11 eV too low on average. Works between other compounds, and the distance, are unchecked. About a fifth of the library was added after this comparison: most of its magnets, ordered alloys and semimetals, every crystal of over 24 atoms, and those with Pr, Nd or a noble gas.", "properties": {"work of separation": {"bar": "missed, with an error in a change of 1.18 J/m², against a bar of 0.45 and 1.44 for predicting no change", "least_change_taken_as_resolved": "1.45 J/m²"}, "contact potential": {"bar": "missed, with an error in a change of 0.41 eV, against a bar of 0.30 and 0.82 for predicting no change", "least_change_taken_as_resolved": "0.45 eV"}}}, "warnings": ["Nothing tests how far the two crystals would react in time, or whether this interface could be grown. Other faces, endings or oxygen contents can give very different values."], "substrate": {"formula": "LiGa", "space_group": "Fd-3m", "lattice_lengths_A": [6.139, 6.139, 6.139], "face": "(110)", "cells_in_the_ending": 1, "outer_planes_before_relaxing": "Li₂Ga₂, Li₂Ga₂ at 2.2 Å", "on_the_relaxed_bare_face": "each element's outermost atom lies at a depth of 0.0 Å for Li and 0.4 Å for Ga", "bare_work_function_eV": 4.08}, "film": {"formula": "VB2", "space_group": "P6/mmm", "lattice_lengths_A": [2.986, 2.986, 3.008], "face": "(10-12)", "cells_in_the_ending": 1, "outer_planes_before_relaxing": "V, B at 0.4 Å, B at 0.9 Å, V at 1.3 Å", "on_the_relaxed_bare_face": "each element's outermost atom lies at a depth of 0.0 Å for V and 0.3 Å for B", "note": "The lattice lengths are the unstrained crystal's, and the bare levels the strained film's.", "bare_work_function_eV": 3.9}, "fit": "3 cells of VB₂(10-12) on 2 of LiGa(110), with [10-1-1] along [001], in 53.3 Å² and 120 atoms; the film is strained by +2.6% and −3.1% in the plane and +0.2% along its normal", "values": {"work_of_separation_J_per_m2": 2.72, "shortest_distance_across_A": 2.24, "contact_potential_eV": -0.18}, "standard_errors": {}, "definitions": {"work_of_separation_J_per_m2": "The energy to part the interface into two relaxed slabs, with the film still strained.", "shortest_distance_across_A": "The shortest distance between an atom of the substrate and one of the film.", "contact_potential_eV": "The film's work function less the substrate's, on the bare faces that join."}, "search": ["the learned potential PET-MAD, with D3's dispersion, relaxed 32 placings of 2 pairs of endings, and has a work of separation of 3.04 J/m² for this one", "LiGa ends, before relaxing and in one cell of its face, in Li₂Ga₂, Li₂Ga₂ at 2.2 Å", "VB₂ ends, before relaxing and in one cell of its face, in V, B at 0.4 Å, B at 0.9 Å, V at 1.3 Å"], "other_endings": ["in the same DFT with VB₂ ending in B, B at 0.4 Å, V at 0.9 Å, B at 1.3 Å, which ranks 0.46 J/m² behind: contact potential +1.05 eV and work of separation 2.25 J/m², with a bare work function of 5.13 eV for VB₂ and B–Ga nearest across (its joined cell's furthest atom, of Li, moved 1.36 Å; less sure, for a rearranged joined cell)"], "bonding": "shortest distance across 2.24 Å (B–Li, the film's atom first); contacts within 1.17 times their covalent radii and 0.7 Å of both atoms' shortest: B–Li 9.4 per nm² at 2.24–2.34 Å, V–Ga 13.1 per nm² at 2.46–3.05 Å, V–Li 7.5 per nm² at 2.70–2.90 Å", "structure": {"cell_A": [[0.0, 6.139, 0.0], [-8.682, 0.0, 0.0], [0.0, 0.0, 35.84]], "symbols": "Li Li Ga Ga Li Li Ga Ga Li Li Ga Ga Li Li Ga Ga Li Li Ga Ga Li Li Ga Ga Li Li Ga Ga Li Li Ga Ga Li Li Ga Ga Li Li Ga Ga Li Li Ga Ga Li Li Ga Ga B B V B B V B B V B B V B B V B B V B B V B B V B B V B B V B B V B B V B B V B B V B B V B B V B B V B B V B B V B B V B B V B B V B B V B B V", "substrate_atoms": 48, "positions_from_the_learned_potential_A": [[-4.35, 4.73, 6.54], [-2.18, 2.95, 6.52], [-2.17, 0.08, 6.79], [-4.34, 1.47, 6.78], [-2.17, 1.56, 8.96], [-4.34, 6.11, 8.96], [-4.34, 3.09, 8.91], [-2.17, 4.58, 8.91], [-4.34, 4.6, 11.12], [-2.17, 3.08, 11.12], [-2.17, 6.13, 11.13], [-4.34, 1.54, 11.13], [-2.18, 1.54, 13.22], [-4.34, 0.02, 13.34], [-4.36, 3.06, 13.33], [-2.17, 4.61, 13.28], [-4.35, 4.66, 15.48], [-2.17, 2.87, 15.36], [-2.18, 0.08, 15.37], [-4.35, 1.48, 15.58], [-2.18, 1.67, 18.18], [-4.04, 6.09, 18.11], [-4.22, 3.07, 17.62], [-2.18, 4.57, 17.16], [-0.01, 4.73, 6.54], [-6.52, 2.95, 6.52], [-6.51, 0.08, 6.79], [-0.0, 1.47, 6.78], [-6.51, 1.56, 8.96], [-0.0, 6.11, 8.96], [-0.0, 3.09, 8.91], [-6.51, 4.58, 8.91], [-0.0, 4.6, 11.12], [-6.51, 3.08, 11.12], [-6.51, 6.13, 11.13], [-8.68, 1.54, 11.13], [-6.52, 1.5, 13.32], [-0.02, 0.02, 13.33], [-8.67, 3.06, 13.33], [-6.52, 4.63, 13.32], [-8.68, 4.66, 15.48], [-6.52, 2.97, 15.45], [-6.52, 0.03, 15.56], [-8.68, 1.48, 15.58], [-6.53, 1.58, 18.29], [-0.33, 6.09, 18.1], [-0.15, 3.08, 17.61], [-6.53, 4.56, 17.57], [-5.08, 1.68, 29.32], [-3.64, 2.53, 29.09], [-3.64, 0.37, 28.51], [-3.64, 4.1, 28.35], [-2.19, 4.86, 27.88], [-5.08, 2.56, 27.28], [-5.08, 0.21, 26.87], [-3.64, 1.01, 26.44], [-3.64, 4.82, 26.02], [-3.64, 2.53, 25.59], [-2.19, 3.3, 25.15], [-5.08, 0.98, 24.73], [-5.08, 4.81, 24.3], [-3.63, 5.58, 23.86], [-3.63, 3.26, 23.42], [-3.63, 0.95, 22.98], [-2.19, 1.72, 22.53], [-5.08, 5.55, 22.18], [-5.08, 3.22, 21.68], [-3.64, 4.01, 21.22], [-3.64, 1.67, 20.85], [-3.65, 5.58, 20.3], [-2.19, 0.19, 19.96], [-2.19, 4.12, 19.58], [-7.98, 1.68, 29.32], [-6.53, 2.53, 29.09], [-6.53, 0.37, 28.51], [-6.53, 4.1, 28.35], [-5.08, 4.86, 27.88], [-7.98, 2.56, 27.28], [-7.98, 0.21, 26.87], [-6.53, 1.01, 26.44], [-6.53, 4.82, 26.02], [-6.53, 2.53, 25.59], [-5.08, 3.3, 25.15], [-7.98, 0.98, 24.73], [-7.98, 4.81, 24.3], [-6.53, 5.57, 23.88], [-6.53, 3.26, 23.44], [-6.53, 0.95, 23.01], [-5.08, 1.72, 22.57], [-7.98, 5.55, 22.18], [-7.99, 3.22, 21.68], [-6.53, 4.02, 21.31], [-6.53, 1.66, 20.96], [-6.53, 5.61, 20.39], [-5.1, 0.21, 20.06], [-5.16, 4.12, 19.7], [-2.19, 1.68, 29.32], [-0.74, 2.53, 29.09], [-0.74, 0.37, 28.51], [-0.74, 4.1, 28.35], [-7.98, 4.86, 27.88], [-2.19, 2.56, 27.28], [-2.19, 0.21, 26.87], [-0.74, 1.01, 26.44], [-0.74, 4.82, 26.02], [-0.74, 2.53, 25.59], [-7.98, 3.3, 25.15], [-2.19, 0.98, 24.73], [-2.19, 4.8, 24.29], [-0.75, 5.58, 23.86], [-0.75, 3.26, 23.42], [-0.75, 0.95, 22.98], [-7.99, 1.72, 22.57], [-2.19, 5.54, 22.14], [-2.19, 3.23, 21.63], [-0.74, 4.01, 21.22], [-0.74, 1.67, 20.85], [-0.73, 5.58, 20.3], [-7.96, 0.21, 20.06], [-7.91, 4.12, 19.7]], "relaxed_positions_A": [[-4.35, 4.73, 6.54], [-2.18, 2.95, 6.52], [-2.17, 0.08, 6.79], [-4.34, 1.47, 6.78], [-2.17, 1.56, 8.96], [-4.34, 6.11, 8.96], [-4.34, 3.09, 8.91], [-2.17, 4.58, 8.91], [-4.34, 4.6, 11.12], [-2.17, 3.08, 11.12], [-2.17, 6.13, 11.13], [-4.34, 1.54, 11.13], [-2.17, 1.55, 13.23], [-4.33, 0.02, 13.35], [-4.36, 3.08, 13.33], [-2.18, 4.59, 13.28], [-4.36, 4.65, 15.51], [-2.18, 2.9, 15.38], [-2.18, 0.07, 15.38], [-4.35, 1.47, 15.61], [-2.18, 1.65, 18.16], [-4.05, 6.08, 18.12], [-4.23, 3.08, 17.66], [-2.18, 4.56, 17.21], [-0.01, 4.73, 6.54], [-6.52, 2.95, 6.52], [-6.51, 0.08, 6.79], [-0.0, 1.47, 6.78], [-6.51, 1.56, 8.96], [-0.0, 6.11, 8.96], [-0.0, 3.09, 8.91], [-6.51, 4.58, 8.91], [-0.0, 4.6, 11.12], [-6.51, 3.08, 11.12], [-6.51, 6.13, 11.13], [-8.68, 1.54, 11.13], [-6.52, 1.5, 13.33], [-0.02, 0.02, 13.35], [-8.67, 3.08, 13.33], [-6.52, 4.61, 13.32], [-8.68, 4.65, 15.51], [-6.52, 2.98, 15.49], [-6.52, 0.02, 15.59], [-8.68, 1.47, 15.61], [-6.53, 1.51, 18.33], [-0.32, 6.08, 18.12], [-0.13, 3.08, 17.65], [-6.52, 4.57, 17.62], [-5.08, 1.7, 29.39], [-3.63, 2.55, 29.16], [-3.63, 0.38, 28.59], [-3.63, 4.11, 28.42], [-2.19, 4.88, 27.95], [-5.08, 2.58, 27.35], [-5.08, 0.22, 26.94], [-3.63, 1.02, 26.51], [-3.63, 4.84, 26.09], [-3.63, 2.55, 25.66], [-2.19, 3.32, 25.23], [-5.08, 0.99, 24.8], [-5.08, 4.82, 24.36], [-3.63, 5.59, 23.93], [-3.63, 3.28, 23.49], [-3.63, 0.97, 23.05], [-2.19, 1.74, 22.6], [-5.07, 5.57, 22.23], [-5.07, 3.24, 21.73], [-3.63, 4.03, 21.28], [-3.64, 1.68, 20.92], [-3.64, 5.6, 20.35], [-2.19, 0.21, 20.0], [-2.19, 4.15, 19.64], [-7.97, 1.7, 29.39], [-6.53, 2.55, 29.16], [-6.53, 0.38, 28.59], [-6.53, 4.11, 28.42], [-5.08, 4.88, 27.95], [-7.97, 2.58, 27.35], [-7.98, 0.22, 26.94], [-6.53, 1.02, 26.51], [-6.53, 4.84, 26.09], [-6.53, 2.55, 25.66], [-5.08, 3.32, 25.23], [-7.98, 0.99, 24.8], [-7.98, 4.82, 24.36], [-6.53, 5.59, 23.93], [-6.53, 3.28, 23.51], [-6.53, 0.97, 23.07], [-5.07, 1.74, 22.63], [-7.99, 5.57, 22.23], [-7.98, 3.24, 21.73], [-6.53, 4.02, 21.34], [-6.53, 1.65, 21.02], [-6.53, 5.63, 20.41], [-5.1, 0.22, 20.08], [-5.14, 4.14, 19.74], [-2.19, 1.7, 29.39], [-0.74, 2.55, 29.16], [-0.74, 0.38, 28.59], [-0.74, 4.11, 28.42], [-7.98, 4.88, 27.95], [-2.19, 2.58, 27.35], [-2.19, 0.22, 26.94], [-0.74, 1.02, 26.51], [-0.74, 4.84, 26.09], [-0.74, 2.55, 25.66], [-7.98, 3.32, 25.23], [-2.19, 0.99, 24.8], [-2.19, 4.83, 24.36], [-0.74, 5.59, 23.93], [-0.75, 3.28, 23.49], [-0.75, 0.97, 23.05], [-7.98, 1.74, 22.63], [-2.19, 5.56, 22.19], [-2.19, 3.24, 21.69], [-0.74, 4.03, 21.28], [-0.73, 1.68, 20.92], [-0.73, 5.6, 20.35], [-7.96, 0.22, 20.08], [-7.91, 4.14, 19.74]], "largest_force_eV_per_A": 0.018}, "run_times": ["structure search with the learned potential PET-MAD and D3 (120 atoms): 216 s on 16 vCPUs (AMD EPYC).", "r²SCAN+rVV10 relaxation of a slab in our DFT code, 5 runs (48 to 120 atoms): 32 to 153 s each on 16 vCPUs (AMD EPYC, Intel Xeon).", "r²SCAN+rVV10 single point of a slab in our DFT code, 5 runs (48 to 120 atoms): 38 to 131 s each on 16 vCPUs (AMD EPYC, Intel Xeon)."]}